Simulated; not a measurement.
{"formula": "MoRu3Ga2", "space_group": "P4/mmm", "property": "orbital make-up of the electronic states", "method": {"name": "r²SCAN, with Löwdin's projections of the states", "program": "our DFT code", "known_error": "In our tests on 61 crystals, our DFT code and VASP agreed within 0.05 eV on a centre and 1 point on a share nine times in ten, but another choice of orbitals often changes a share by 10 to 60% of itself, and typically moves a centre by 0.1 eV, or by 0.3 for an early metal's d and 0.7 for a metal's p."}, "notes": ["Our DFT code projects the states on free atoms' orbitals, made orthogonal by Löwdin's method, and our own script averages over energy, so counts and shares are approximate.", "A shell's centre is the mean energy of the middle 80% of its filled states, over all its element's atoms, and its marks are the means around their 10% and 90% points. Its count includes its share of the bonds, so a formally empty shell has one too.", "Energies are from the Fermi level, and states are counted down to −12 eV, or −17 for Mo 4d, Ga 4s and Ga 4p. A shell may have gaps between its marks, so its centre is a mean and needn't be a level. Weight in a distant band can pull a mark far out, and the centre too.", "Densities of states are of both spins, and are converged to about 5%, except beside narrow peaks and in dips. Those at the Fermi level are averaged over about 0.1 eV, so beside a steep edge they take in its tail.", "The rest of the states lies in shells that aren't named, such as most elements' outer s, or in no orbital, as between the atoms. Most metals' empty p shells aren't projected on, so their neighbours' counts and shares take in part of that weight."], "structure": {"cell": {"a": 3.009, "c": 9.193}, "sites": [["Mo", "1a", 0, 0, 0], ["Ru", "1d", 0.5, 0.5, 0.5], ["Ru", "2h", 0.5, 0.5, 0.1726], ["Ga", "2g", 0, 0, 0.3415]], "relaxed_in": "r²SCAN", "starting_structure": "a calculated one from the Alexandria database"}, "values": {"filled_shells": {"Mo 4d": {"electrons_per_atom": 5.0, "centre_eV": -3.33, "lower_mark_eV": -5.2, "upper_mark_eV": -0.5}, "Ru 4d": {"electrons_per_atom": 7.4, "centre_eV": -2.61, "lower_mark_eV": -5.2, "upper_mark_eV": -0.7}, "Ga 4s": {"electrons_per_atom": 1.0, "centre_eV": -7.64, "lower_mark_eV": -9.7, "upper_mark_eV": -4.1}, "Ga 4p": {"electrons_per_atom": 2.1, "centre_eV": -4.1, "lower_mark_eV": -8.0, "upper_mark_eV": -1.2}}, "states_at_the_fermi_level_per_eV_per_atom": 0.69, "mean_states_per_eV_per_atom_in_ranges_from_the_fermi_level": {"−1.5 to 0 eV": 0.93, "−0.3 to 0 eV": 0.76, "0 to 0.3 eV": 0.53, "0 to 1.5 eV": 0.63}, "shares_at_the_fermi_level_percent": {"Ru 4d": 57, "Mo 4d": 33, "Ga 4p": 5, "Ga 4s": 1, "the rest": 4}, "states_at_the_fermi_level_per_eV_per_atom_of_its_element": {"Mo 4d": 1.36, "Ru 4d": 0.79, "Ga 4s": 0.011, "Ga 4p": 0.1}}, "ground_state": {"method": "r²SCAN", "program": "our DFT code", "energy_above_hull_meV_per_atom": 56, "magnetic_order": "none"}, "notes_on_the_results": {"notes": ["Within 1.5 eV of the Fermi level the density of states, per eV and atom and averaged over about 0.1 eV, is highest (1.37) at −1.35 eV. Within 1.5 eV of the Fermi level it is lowest (0.41) at +0.50 eV."]}, "run_times": {"this_property": ["Our DFT code, r²SCAN single point with density of states (6 atoms, 576 k-points, 3,388-point k-mesh for the density of states): 31 s on 4 vCPUs (AMD EPYC)."]}}